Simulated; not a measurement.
{"formula": "Eu2AuGe3", "space_group": "Fmmm", "property": "magnetic ground state among collinear orders", "method": {"name": "r²SCAN", "program": "dft", "known_error": "On compounds whose moments are Eu's in our tests, it told rightly whether a magnet has a net moment or is an antiferromagnet in 40 of 65, gave a net moment to 25 of the 51 antiferromagnets, and gave moments to all 6 that have no magnetic order. Its competing phases and elements may have used one too. Put on one zero, their energies agreed within 0.13 meV per atom in nine of ten, but about one magnetic run in fifty ended in another state."}, "notes": ["The moments are spins alone, and a site's is that within a sphere whose radius is about 0.4 of its atom's shortest bond.", "A label such as Eu1 counts that element's sites, in the structure's order.", "The values with spin–orbit coupling rest on a further run, with no atom moved and the spins started along c. All the others leave it out.", "The polarisation is averaged over about 0.1 eV.", "Eu's filled 4f levels lie too high, and can add states of one spin at the Fermi level, so the polarisation may be far too large.", "r²SCAN puts Eu's filled 4f levels too high, which narrows the gap of a compound of divalent Eu or closes it, and its volume can be 5% too small.", "r²SCAN can choose the wrong magnetic order in a metal."], "caution": "Some of these results are doubtful; see the notes after them.", "values": {"magnetic_order": "ferromagnetic", "kind_of_order_is_decided_in_this_method": false, "net_moment_μB_per_formula_unit": 14.0, "magnetisation_T": 1.15, "site_moments_μB": {"Eu1": 6.85, "Eu2": 6.81}, "spin_polarisation_at_fermi_level_percent": 66, "with_spin_orbit": {"sizes_of_spin_moments_μB": {"Eu": 6.78}, "net_spin_moment_μB_per_formula_unit": 13.93}, "without_it_on_the_same_k_points": {"sizes_of_spin_moments_μB": {"Eu": 6.83}, "net_spin_moment_μB_per_formula_unit": 14.0}, "list_of_orders": [{"order": "spins opposed in half of the Eu1–Eu2 pairs at 4.29 Å, none of the Eu1–Eu1 pairs at 4.29 Å and all of the Eu2–Eu2 pairs at 4.37 Å", "energy_meV_per_magnetic_atom": -0.2}, {"order": "parallel spins", "energy_meV_per_magnetic_atom": 0}, {"order": "spins opposed in half of the Eu1–Eu2 pairs at 4.29 Å, none of the Eu1–Eu1 pairs at 4.29 Å and none of the Eu2–Eu2 pairs at 4.37 Å", "energy_meV_per_magnetic_atom": 1.1}, {"order": "spins opposed in all of the Eu1–Eu2 pairs at 4.29 Å, none of the Eu1–Eu1 pairs at 4.29 Å and none of the Eu2–Eu2 pairs at 4.37 Å", "energy_meV_per_magnetic_atom": 2.5}]}, "structure": {"cell": {"a": 8.589, "b": 8.865, "c": 14.85}, "sites": [["Eu", "8f", 0.25, 0.25, 0.25], ["Eu", "8h", 0, 0.2466, 0], ["Au", "8i", 0, 0, 0.3335], ["Ge", "8i", 0, 0, 0.1648], ["Ge", "16n", 0.2483, 0, 0.0824]], "relaxed_in": "r²SCAN", "starting_structure": "a measured one from the Crystallography Open Database"}, "ground_state": {"method": "r²SCAN", "program": "dft", "energy_above_hull_meV_per_atom": 0}, "notes_on_the_results": {"notes": ["By their coarse meshes of k-points, the list's energies can be several meV off.", "The magnetic order is undecided, since the lowest states are too close to rank with confidence. One of them has a net moment of 7.1 μB per formula unit, and the values are for another.", "This is the lowest state found from 20 collinear starts. The list's distances and energies, per Eu, are from rougher runs with fewer k-points, on the structure relaxed from parallel spins. With the full k-points, and relaxed only where that promised a gain, the best other state lies 0.3 meV per Eu higher. The list leaves out further states, from +1.5 up.", "Spin–orbit coupling takes the ground state's density of states at the Fermi level from 0.43 to 0.91 per eV per atom. So large a change may come from a sharp peak, and is then unreliable."]}}